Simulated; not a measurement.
{"formula": "CrNi2Pt", "space_group": "I-4m2", "property": "orbital make-up of the electronic states", "method": {"name": "r²SCAN, with Löwdin's projections of the states", "program": "our DFT code", "known_error": "In our tests on 61 crystals, our DFT code and VASP agreed within 0.05 eV on a centre and 1 point on a share nine times in ten, but another choice of orbitals often changes a share by 10 to 60% of itself, and typically moves a centre by 0.1 eV, or by 0.3 for an early metal's d and 0.7 for a metal's p."}, "notes": ["Our DFT code projects the states on free atoms' orbitals, made orthogonal by Löwdin's method, and our own script averages over energy, so counts and shares are approximate.", "A shell's centre is the mean energy of the middle 80% of its filled states, over all its element's atoms, and its marks are the means around their 10% and 90% points. Its count includes its share of the bonds, so a formally empty shell has one too.", "Energies are from the Fermi level, and states are counted down to −12 eV, or −17 for Cr 3d. A shell may have gaps between its marks, so its centre is a mean and needn't be a level. Weight in a distant band can pull a mark far out, and the centre too.", "Densities of states are of both spins, and are converged to about 5%, except beside narrow peaks and in dips. Those at the Fermi level are averaged over about 0.1 eV, so beside a steep edge they take in its tail.", "The rest of the states lies in shells that aren't named, such as most elements' outer s, or in no orbital, as between the atoms. Most metals' empty p shells aren't projected on, so their neighbours' counts and shares take in part of that weight.", "These states are calculated without spin–orbit coupling, which would split Pt 5d.", "The remaining notes are on the crystal's structure and ground state.", "r²SCAN puts the magnetic metals Cr, Fe and Co too low in energy beside many of their compounds, so one that has been made can seem unstable, most of all where that element is among its competing phases.", "r²SCAN can give a metal moments that are too large, or that the real one lacks, and can choose the wrong order."], "structure": {"cell": {"a": 3.637, "c": 7.442}, "sites": [["Cr", "2a", 0, 0, 0], ["Ni", "2b", 0, 0, 0.5], ["Ni", "2c", 0, 0.5, 0.25], ["Pt", "2d", 0, 0.5, 0.75]], "relaxed_in": "r²SCAN", "starting_structure": "a calculated one from the Alexandria database"}, "values": {"filled_shells": {"Cr 3d": {"electrons_per_atom": 5.0, "centre_eV": -2.25, "lower_mark_eV": -5.1, "upper_mark_eV": -0.5}, "Ni 3d": {"electrons_per_atom": 8.8, "centre_eV": -1.85, "lower_mark_eV": -4.0, "upper_mark_eV": -0.5}, "Pt 5d": {"electrons_per_atom": 8.9, "centre_eV": -4.18, "lower_mark_eV": -5.6, "upper_mark_eV": -1.3}}, "states_at_the_fermi_level_per_eV_per_atom": 0.96, "mean_states_per_eV_per_atom_in_ranges_from_the_fermi_level": {"−1.5 to 0 eV": 1.76, "−0.3 to 0 eV": 1.08, "0 to 0.3 eV": 1.06, "0 to 1.5 eV": 0.53}, "shares_at_the_fermi_level_percent": {"Ni 3d": 56, "Cr 3d": 22, "Pt 5d": 15, "the rest": 7}, "states_at_the_fermi_level_per_eV_per_atom_of_its_element": {"Cr 3d": 0.83, "Ni 3d": 1.09, "Pt 5d": 0.57}}, "ground_state": {"method": "r²SCAN", "program": "our DFT code", "energy_above_hull_meV_per_atom": 76, "magnetic_order": "antiferromagnetic"}, "notes_on_the_results": {"notes": ["Within 1.5 eV of the Fermi level the density of states, per eV and atom and averaged over about 0.1 eV, is highest (2.53) at −1.40 eV. It stays above half of that from −2.83 to −0.28 eV, which reaches beyond those 1.5 eV. Within 1.5 eV of the Fermi level it is lowest (0.20) at +1.25 eV."]}, "run_times": {"this_property": ["Our DFT code, r²SCAN single point with density of states (8 atoms, 500 k-points, 2,916-point k-mesh for the density of states, spin-polarised): 62 s on 16 vCPUs (AMD EPYC)."]}}